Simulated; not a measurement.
{"title": "A matched pair for the selective deposition of Mo: MoCl₅, with no inhibitor, on Mo(110) and on bare HfO₂", "precursor": "MoCl₅ [molybdenum pentachloride]", "co-reactant": "H₂ [hydrogen]", "series": ["Selective deposition: each precursor, with no inhibitor, on two surfaces. The first is bare Mo(110), and the second is bare amorphous HfO₂", "Selective deposition: MoCl₅ [molybdenum pentachloride], with no inhibitor, on two surfaces. The first is bare Mo(110), and the second is each member in turn"], "method": "Plane-wave PAW DFT, on periodic slabs. Learned potentials quenched any glass and proposed the poses and paths, and r²SCAN+rVV10 refined the lowest, so it gives the structures, bond lengths and charges. The other functionals' energies are single points on those structures, with hybrids only where the slab has a gap. A lower pose or path may exist, and only a few sorts of first reaction were searched.", "known_errors": "Such calculations failed our test of whether they predict a measured selectivity. A kinetic rule, which we fixed beforehand, turned their energies into a call of growth on one surface, on the other, or with no selectivity. It was right for 22 of 50 published cases (44%), where always saying “no selectivity” is right for 25. Of the 25 selective cases it got 6 and had 3 backwards, and it called 9 of the other 25 selective. Where all the functionals agreed it was right for 19 of 38. On 24 further cases it got 11, as does that same guess. This tests the slabs, the energies and that rule together, and says nothing of any one energy's accuracy. The simpler comparisons of rates that are given here weren't tested themselves, and neither they nor the methods' agreement should be read as a forecast of whether or where a film grows. Each surface is one small, ideal patch, which is taken to stay as it is. A rate is that of the most reactive site that was found, however scarce, so a face with few such sites can seem as reactive as one with many. Steps, grain boundaries, dirt, later reactions, the precursor's decomposition in the gas and the growth of nuclei are left out, so a ratio of first steps' rates isn't a film's selectivity. This method's transition states missed our check against measurements: r²SCAN+rVV10 put 18 of 19, mostly of small molecules on silicon and metals, lower against the gas than experiments do, and was off by 0.38 eV on average (76% of their mean size, or 3.7 decades in a rate at 250 °C), and rev-vdW-DF2 by 0.30 eV (59%). A second check judged r²SCAN+rVV10's mean errors by pass marks that we fixed beforehand. Its measurements are mostly of small molecules, and its desorptions mostly of weakly bound ones, near 200 K. The 55 free-energy barriers to desorption from metals were 22% off, mostly too high, which passes, but is no better than guessing one value for all (rev-vdW-DF2 was 30% off, mostly too low, and misses). Without Au and Ag r²SCAN+rVV10's error is 32%, which would miss. The 31 on bare oxides and graphite were 18% off, which passes (rev-vdW-DF2 was 29% off, and misses). The 20 prefactors of desorption were 1.5 decades off, mostly too high, which only just passes, but is no better than guessing one value for all. The 16 free-energy barriers to a first reaction on metals were 26% off, mostly too low, which misses (rev-vdW-DF2 was 26% off, mostly too low, and misses). The 14 free-energy barriers to a layer's decomposition on metals were 51% off, mostly too high, which misses, and is no better than guessing one value for all (rev-vdW-DF2 was 50% off, and misses). The worst was four times too high, in a perfect layer that left its fragments no free site, and 3 more layers gave no value. The 10 chances that a precursor reacts at a collision were 4.2 decades off, too high in 8, which misses, and is no better than guessing one value for all (rev-vdW-DF2 was 4.0 decades off, too high in 8, and misses). About half of those references are our estimates from the dose that saturates a face, whereas the calculation is for its best site. The 12 chances that H₂ or CH₄ reacts at a collision with a metal were 1.6 decades off, too high in 12, which passes (rev-vdW-DF2 was 1.0 decades off, too high in 10, and passes). The 43 full layers' densities were 27% off, which misses. On metals the outcome was right for 42 of 43 molecules that react on heating, and 18 of 27 that leave whole, which misses. Another 5 of its slowest cases hadn't ended. No rate was checked for a precursor of Mo, Ru or Hf, on a native oxide, or for any precursor on a layer.", "definitions": "Energies are electronic ones, in eV, with no zero-point term. A binding energy, a top and a reaction energy count from the surface and the molecule apart, and are negative where they lie lower. A reaction's top is its highest saddle, or what stands in for one, and its products may lie higher still. Its barrier is that top above the whole molecule's bound state, as it's given. No barrier was searched between that state and the gas or a path's start, so the desorption barrier is taken as the binding's size. A reaction's values are those of the site where its path was followed, and its product may lie lower at another. A table of the fastest reaction's rates takes each method's own fastest at each temperature. A star marks what is bound to the surface, and ·H a molecule or ligand that has taken up a hydrogen.", "rates": {"about": "Rates are by transition-state theory, from each named method's energies on r²SCAN+rVV10's structures, with a value for each temperature. The spread is the range of the methods' logarithms. rev-vdW-DF2 and optB88-vdW are close kin, so their agreement shows little. Gases are ideal, with their translation, rigid rotation, symmetry number and spin. Calculated vibrations are r²SCAN+rVV10's harmonic ones, of the whole molecule and of the surface's light atoms that it engages. A small imaginary one counts as real, and any under 50 cm⁻¹ is raised to that. Every site is taken to cover 0.2 nm², to match the calculated one, to ignore its neighbours and to trap each molecule that strikes it while it's empty. Desorption follows from that by detailed balance. “At once” marks a constant over kT/h, about 10¹³ s⁻¹, where this theory fails and no spread is given. A reaction's rate is how fast an unreacted site is converted for good, if that were its only reaction. A product can fall back until its by-product leaves, or until a further step uses it up, which is assumed to take a second. Only the time that a site spends unreacted is counted, so a rate can exceed that step's. A reaction with no barrier, whose product lies below the bound molecule, is taken straight from the gas, with no wait as that molecule, so its rate is an upper limit. An H atom that splits off an arriving molecule on a metal is assumed not to return. The rate includes the wait for a molecule, so it can't exceed the collisions, and methods that all reach that limit may still differ on the barrier. Tunnelling, other conformers and a weakly bound molecule's free gliding are left out, so the spread isn't the whole error. These are single steps on an ideal face, and not rates of growth.", "celsius": [250, 400, 550], "pressures_Pa": {"precursor": 10, "co-reactant": 100}}, "surfaces": {"Mo(110)": {"is": "bare Mo(110)", "work_function_eV": {"r²SCAN+rVV10": 4.74}}, "bare HfO₂": {"is": "bare amorphous HfO₂", "note": "This is one patch of 1.2 nm² of one glass, whose sites differ from each other and from other patches'.", "slab's_band_edges_from_the_vacuum_eV": {"r²SCAN+rVV10": {"highest_filled": -7.09, "lowest_empty": -2.8}, "HSE06-D3(BJ)": {"highest_filled": -7.79, "lowest_empty": -2.43}}}}, "precursor_on_the_clean_surfaces": {"Mo(110)": {"cell": "1.12 nm², 64 atoms before the gas, 3×3 k-points and 510 eV", "doubts": ["Some of these results are doubtful; see the notes after them."], "whole_molecule": {"held_by": "4 bonds between its Mo and the face's Mo and 8 bonds between its Cl and the face's Mo", "shortest_distances_Å": {"its Mo to the face's Mo": 2.58, "its Cl to the face's Mo": 2.41}, "its_most_stretched_bond": "Mo–Cl, by 16%", "bader_charge_of_the_bound_molecule_e": -1.8, "binding_energy_eV": {"r²SCAN+rVV10": -6.78, "rev-vdW-DF2": -6.31, "optB88-vdW": -6.23, "spread": "0.55 eV (8%)"}, "vibrations": "calculated", "desorption": {"log10_prefactor_per_second_at_400_C": 17.4, "log10_rate_constant_per_second": {"r²SCAN+rVV10": [-46.6, -32.3, -23.3], "rev-vdW-DF2": [-42.0, -28.8, -20.4], "optB88-vdW": [-41.3, -28.2, -19.9], "spread": [5.3, 4.1, 3.4]}}}, "fastest_reaction_by_r²SCAN+rVV10_at_400_C": {"equation": "MoCl₅ → MoCl₄* + Cl*", "doubts": ["Some of these results are doubtful; see the notes after them."], "sort": "scission of its Mo–Cl bond", "bader_charge_of_the_gas's_atoms_at_its_end_e": -2.19, "reaction_energy_eV": {"r²SCAN+rVV10": -7.56, "rev-vdW-DF2": -6.98, "optB88-vdW": -6.85, "spread": "0.71 eV (9%)"}, "vibrations": "calculated", "notes_on_the_results": {"doubts": ["No barrier was found on the path to its product, so its rate is an upper limit."]}}, "log10_rate_of_the_fastest_reaction_per_site_per_second": {"r²SCAN+rVV10": [4.1, 4.1, 4.0], "rev-vdW-DF2": [4.1, 4.1, 4.0], "optB88-vdW": [4.1, 4.1, 4.0], "spread": [0.0, 0.0, 0.0]}, "notes_on_the_results": {"doubts": ["The search for poses also met a reacted state (MoCl₅ → MoCl₃* + Cl* + Cl*) at about -7.7 eV in r²SCAN+rVV10, below the bound molecule and every product on the surface that is given. No path to it is given, so the molecule may be held more firmly than these values and rates suggest."]}}, "bare HfO₂": {"cell": "1.19 nm², 93 atoms before the gas, 1×1 k-points and 540 eV", "whole_molecule": {"held_by": "2 bonds between its Mo and the face's O and 3 bonds between its Cl and the face's Hf", "shortest_distances_Å": {"its Mo to the face's O": 1.86, "its Cl to the face's Hf": 2.57}, "its_most_stretched_bond": "Mo–Cl, by 16%", "bader_charge_of_the_bound_molecule_e": -0.37, "binding_energy_eV": {"r²SCAN+rVV10": -3.35, "rev-vdW-DF2": -2.83, "optB88-vdW": -3.04, "HSE06-D3(BJ)": -3.57, "spread": "0.74 eV (22%)"}, "vibrations": "calculated", "desorption": {"log10_prefactor_per_second_at_400_C": 18.3, "log10_rate_constant_per_second": {"r²SCAN+rVV10": [-12.7, -5.7, -1.4], "rev-vdW-DF2": [-7.6, -1.8, 1.8], "optB88-vdW": [-9.7, -3.4, 0.5], "HSE06-D3(BJ)": [-14.7, -7.3, -2.7], "spread": [7.1, 5.5, 4.5]}}}, "fastest_reaction_by_r²SCAN+rVV10_at_400_C": {"equation": "MoCl₅ → MoCl₄* + Cl*", "doubts": ["Some of these results are doubtful; see the notes after them."], "sort": "scission of its Mo–Cl bond", "bader_charge_of_the_gas's_atoms_at_its_end_e": -0.37, "reaction_energy_eV": {"r²SCAN+rVV10": -3.83, "rev-vdW-DF2": -3.3, "optB88-vdW": -3.52, "HSE06-D3(BJ)": -4.25, "spread": "0.95 eV (25%)"}, "vibrations": "calculated", "notes_on_the_results": {"doubts": ["No barrier was found on the path to its product, so its rate is an upper limit.", "Its reaction energy is that of a lower form of the product, to which no way was calculated."]}}, "log10_rate_of_the_fastest_reaction_per_site_per_second": {"r²SCAN+rVV10": [4.1, 4.1, 4.0], "rev-vdW-DF2": [4.1, 4.1, 4.0], "optB88-vdW": [4.1, 4.1, 4.0], "HSE06-D3(BJ)": [4.1, 4.1, 4.0], "spread": [0.0, 0.0, 0.0]}}}, "co_reactant_on_the_clean_surface": {"Mo(110)": {"cell": "1.12 nm², 64 atoms before the gas, 3×3 k-points and 510 eV", "whole_molecule": {"held_by": "2 bonds between its H and the face's Mo", "shortest_distances_Å": {"its H to the face's Mo": 1.88}, "its_most_stretched_bond": "H–H, by 17%", "bader_charge_of_the_bound_molecule_e": -0.17, "binding_energy_eV": {"r²SCAN+rVV10": -0.5, "rev-vdW-DF2": -0.4, "optB88-vdW": -0.35, "spread": "0.15 eV (30%)"}, "vibrations": "calculated", "desorption": {"log10_prefactor_per_second_at_400_C": 14.4, "log10_rate_constant_per_second": {"r²SCAN+rVV10": [10.2, 11.2, 11.7], "rev-vdW-DF2": [11.1, 11.9, 12.3], "optB88-vdW": [11.6, 12.3, 12.6], "spread": [1.4, 1.1, 0.9]}}}, "fastest_reaction_by_r²SCAN+rVV10_at_400_C": {"equation": "H₂ → H* + H*", "doubts": ["Some of these results are doubtful; see the notes after them."], "sort": "scission of its H–H bond", "lengths_at_its_top_Å": {"H–H, parting": 1.06}, "bader_charge_of_the_gas's_atoms_at_its_end_e": -0.98, "barrier_eV": {"r²SCAN+rVV10": 0.05, "rev-vdW-DF2": 0.07, "optB88-vdW": 0.08, "spread": "0.03 eV"}, "top_eV": {"r²SCAN+rVV10": -0.45, "rev-vdW-DF2": -0.34, "optB88-vdW": -0.27, "spread": "0.18 eV (40%)"}, "reaction_energy_eV": {"r²SCAN+rVV10": -1.62, "rev-vdW-DF2": -1.41, "optB88-vdW": -1.33, "spread": "0.29 eV (18%)"}, "vibrations": "calculated", "log10_prefactor_per_second_at_400_C": 13.0, "notes_on_the_results": {"doubts": ["By r²SCAN+rVV10 at 400 °C its H could return within a second, so its rate holds only if that H is carried off."]}}, "log10_rate_of_the_fastest_reaction_per_site_per_second": {"r²SCAN+rVV10": [6.2, 6.2, 6.1], "rev-vdW-DF2": [6.2, 6.1, 6.0], "optB88-vdW": [6.2, 6.0, 5.9], "spread": [0.0, 0.2, 0.2]}}}, "comparison": {"about": "These are calculated steps on ideal slabs, and no forecast of whether or where a film grows, even where the methods agree. A rule that we built on such steps called 22 of 50 published cases of selective deposition rightly (44%), where always saying “no selectivity” gets 25. What follows comes from the same states as the rates above. The precursor's uptake is how often an empty site gains it for at least a second. Where the bound molecule stays that long, every collision is assumed to count, less any that a calculated saddle before that state turns back. Otherwise it's the collisions times the chance of its likeliest reaction that leaves its central atom there. It has a range where a product can fall back or carry that atom off, or where the whole molecule, if it ignored its neighbours, would fill most sites but leaves within a second, as the further step that uses that state up takes a second or no time. Where r²SCAN+rVV10 has a by-product leave within that second, its calculated exit is the further step, and gives no range.", "log10_of_the_precursor's_uptake_on_Mo(110)_over_that_on_bare HfO₂": {"r²SCAN+rVV10": [0.0, 0.0, 0.0], "rev-vdW-DF2": [0.0, 0.0, 0.0], "optB88-vdW": [0.0, 0.0, 0.0], "spread": [0.0, 0.0, 0.0]}, "at_400_C": "By r²SCAN+rVV10, on Mo(110) the precursor binds by 6.8 eV and stays, and is assumed to be taken up at every collision, which is an upper limit, as any barrier on its way in is left out. On bare HfO₂ the precursor binds by 3.4 eV and stays, and is assumed to be taken up at every collision, which is an upper limit, as any barrier on its way in is left out. Its calculated uptake is within tenfold on the two by all 3 methods. It's over 1 s⁻¹ on both by all 3 methods."}, "run_times": {"about": "Measured hours of all the calculations that this pair draws on, most of which other records share. A card is a GPU.", "programs": ["dft", "dft", "PET-MAD-S 1.6.0", "simple-dftd3 1.7"], "r²SCAN+rVV10": {"core_hours": 293.23}, "rev-vdW-DF2": {"core_hours": 12.64}, "optB88-vdW": {"core_hours": 13.46}, "HSE06-D3(BJ)": {"core_hours": 18.02}, "ωB97M-V": {"core_hours": 16.19, "card_hours": 0.01}, "searches, and other runs": {"core_hours": 55.28, "card_hours": 0.04}}}